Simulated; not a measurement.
{"formula": "SrLaPt8B2", "space_group": "P6/mmm", "property": "orbital make-up of the electronic states", "method": {"name": "r²SCAN, with Löwdin's projections of the states", "program": "our DFT code", "known_error": "In our tests on 61 crystals, our DFT code and VASP agreed within 0.05 eV on a centre and 1 point on a share nine times in ten, but another choice of orbitals often changes a share by 10 to 60% of itself, and typically moves a centre by 0.1 eV, or by 0.3 for an early metal's d and 0.7 for a metal's p."}, "notes": ["Our DFT code projects the states on free atoms' orbitals, made orthogonal by Löwdin's method, and our own script averages over energy, so counts and shares are approximate.", "A shell's centre is the mean energy of the middle 80% of its filled states, over all its element's atoms, and its marks are the means around their 10% and 90% points. Its count includes its share of the bonds, so a formally empty shell has one too.", "Energies are from the Fermi level, and states are counted down to −12 eV, or −17 for La 5d and B 2p. A shell may have gaps between its marks, so its centre is a mean and needn't be a level. Weight in a distant band can pull a mark far out, and the centre too.", "Densities of states are of both spins, and are converged to about 5%, except beside narrow peaks and in dips. Those at the Fermi level are averaged over about 0.1 eV, so beside a steep edge they take in its tail.", "The rest of the states lies in shells that aren't named, such as most elements' outer s, or in no orbital, as between the atoms. Most metals' empty p shells aren't projected on, so their neighbours' counts and shares take in part of that weight.", "The empty d shell of Sr is projected on for the shares, and not for the counts.", "The d shells of Sr and La are wide enough to take in part of the neighbours' states, so their weight in the filled states and at the Fermi level can be too high.", "The f shell of La is empty in the free atom, so its count is mixed in from other states, and its weight in the filled states and at the Fermi level depends much on the projection.", "These states are calculated without spin–orbit coupling, which would split Pt 5d."], "values": {"filled_shells": {"La 5d": {"electrons_per_atom": 2.0, "centre_eV": -3.0, "lower_mark_eV": -5.5, "upper_mark_eV": -0.8}, "La 4f": {"electrons_per_atom": 0.2, "centre_eV": -1.96, "lower_mark_eV": -4.4, "upper_mark_eV": -0.5}, "Pt 5d": {"electrons_per_atom": 9.0, "centre_eV": -3.43, "lower_mark_eV": -6.0, "upper_mark_eV": -1.1}, "B 2p": {"electrons_per_atom": 2.5, "centre_eV": -5.23, "lower_mark_eV": -7.7, "upper_mark_eV": -1.3}}, "states_at_the_fermi_level_per_eV_per_atom": 0.28, "mean_states_per_eV_per_atom_in_ranges_from_the_fermi_level": {"−1.5 to 0 eV": 0.75, "−0.3 to 0 eV": 0.38, "0 to 0.3 eV": 0.21, "0 to 1.5 eV": 0.32}, "shares_at_the_fermi_level_percent": {"Pt 5d": 66, "B 2p": 8, "La 5d": 3, "Sr 4d": 3, "La 4f": 1, "the rest": 19}, "states_at_the_fermi_level_per_eV_per_atom_of_its_element": {"Sr 4d": 0.11, "La 5d": 0.11, "La 4f": 0.025, "Pt 5d": 0.27, "B 2p": 0.13}}, "structure": {"cell": {"a": 5.512, "c": 7.594}, "sites": [["Sr", "1a", 0, 0, 0], ["La", "1b", 0, 0, 0.5], ["Pt", "2d", "1/3", "2/3", 0.5], ["Pt", "6i", 0.5, 0, 0.1987], ["B", "2c", "1/3", "2/3", 0]], "relaxed_in": "r²SCAN", "starting_structure": "a calculated one, made by putting other elements into a structure from the Materials Project or the Crystallography Open Database and relaxing it with the learned potential PET-OMat"}, "ground_state": {"method": "r²SCAN", "program": "our DFT code", "energy_above_hull_meV_per_atom": 0, "magnetic_order": "none"}, "notes_on_the_results": {"notes": ["Within 1.5 eV of the Fermi level the density of states, per eV and atom and averaged over about 0.1 eV, is highest (1.26) at −1.10 eV. Within 1.5 eV of the Fermi level it is lowest (0.21) at +0.15 eV."]}, "run_times": {"this_property": ["Our DFT code, r²SCAN single point with density of states, 2 runs (12 atoms, 320 k-points, 1,764-point k-mesh for the density of states): 11 to 18 s each on 16 vCPUs (AMD EPYC).", "Of these, the runs added for the analysis of the shells (methods run: r²SCAN) used 2.9 vCPU-minutes.", "Of these, the runs added for the analysis of the Fermi level (methods run: r²SCAN) used 4.8 vCPU-minutes.", "A calculation may also rest on runs that weren't added for it."]}}